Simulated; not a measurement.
{"formula": "Ca4MnF10", "space_group": "R-3m", "property": "refractive index and optical absorption", "method": {"name": "r²SCAN+U by independent particles, moved to HSE06's gap, without excitons, local fields, phonons or spin–orbit coupling", "program": "dft", "known_error": "We have no test on magnets, and in our tests on 54 other crystals with direct gaps over 1.2 eV, it missed the refractive index measured below the gap by 3% on average."}, "notes": ["In a magnet one shift for all transitions is crude, and those within an ion's own shell, which colour many such crystals, are missing.", "The onsets share the error of HSE06's gap. We have no test on such salts of divalent manganese, and in our tests on ten ionic halides without moments, to which it gave 4 to 6 eV, HSE06 was 1.1 to 2.6 eV narrower than the measured band gap.", "The remaining notes are on the crystal's structure and ground state.", "In our tests on five chlorides and bromides, the gap in r²SCAN with a U was up to 1.5 eV too narrow. We have tested no fluoride, whose gap may be several eV too narrow.", "r²SCAN+U can choose the wrong magnetic order, or give one to a crystal that really has none."], "values": {"refractive_index_at_long_wavelengths": 1.48, "electronic_permittivity": 2.2, "refractive_index_at_589_nm": 1.49, "birefringence_at_long_wavelengths": 0.0, "birefringence_at_589_nm": 0.001, "abbe_number": 94, "onset_of_direct_absorption_at_1_per_μm_eV": 7.35, "onset_above_band_gap_eV": 0.9, "onset_of_direct_absorption_at_10_per_μm_eV": 8.94, "direct_absorption_at_589_nm_per_μm": 0, "efficiency_of_an_ideal_solar_cell_0.5_μm_thick_by_direct_absorption_percent": 0.0}, "structure": {"cell": {"a": 3.817, "c": 46.475}, "sites": [["Ca", "6c", 0, 0, 0.2007], ["Ca", "6c", 0, 0, 0.3978], ["Mn", "3a", 0, 0, 0], ["F", "6c", 0, 0, 0.0472], ["F", "6c", 0, 0, 0.1498], ["F", "6c", 0, 0, 0.2517], ["F", "6c", 0, 0, 0.3479], ["F", "6c", 0, 0, 0.4488]], "relaxed_in": "r²SCAN+U (U = 1.7 eV on Mn)", "starting_structure": "a calculated one from the Alexandria database"}, "ground_state": {"method": "r²SCAN+U", "program": "dft", "energy_above_hull_meV_per_atom": 11, "magnetic_order": "antiferromagnetic"}, "notes_on_the_results": {"notes": ["Every transition is moved up by 1.16 eV, which makes the least direct gap 6.45 eV, as in HSE06. That is also its band gap, to within 0.02 eV.", "The transition across r²SCAN+U's least direct gap is forbidden or nearly so: its Kane energy 2|p|²/m is under 0.01 eV. The first transition at that point whose mean Kane energy is 1 eV or more lies 2.38 eV higher.", "Direct absorption that is under 1 per μm, but can still matter in a thick piece, begins at the least direct gap of 6.45 eV.", "Some polarisation reaches 1 per μm at 7.31 eV, and at 7.98 eV all of them do, a spread of 0.67 eV. By axis, it is first reached at 7.32 eV across c and 7.96 eV along c. In between, the strongest absorption falls back to 1.2 per μm, at 7.54 eV.", "Up to 13 eV, the mean ε₂, smoothed, has a peak of 3.9 at 12.5 eV."]}, "run_times": {"this_property": ["HSE06 single point with band energies (30 atoms, 15 k-points, bands at 5 k-points, spin-polarised): 61 s on 16 vCPUs (AMD EPYC).", "r²SCAN+U single point with independent-particle optics, 2 runs (30 atoms, 256 k-points, spin-polarised): 2.2 min (1 k-point for the optics, 105 empty bands) and 2.6 h (136 empty bands) on 16 vCPUs (AMD EPYC).", "Together these used 42 vCPU-hours."]}}